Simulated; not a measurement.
{"series": "Responses to fields and strains: Hf0.25Zr0.75O2 with 2 X on cation sites and 2 anion vacancies, in a cell of 32 formula units, stress-free", "what_changes": "the element X", "about": "These values are gathered from the members' own records, and the series may have further members that aren't given here. A pair of members is compared in the methods that have both. The methods disagree on it if two put it in opposite orders, each by more than any stated margin, and it's otherwise too close to tell if one is within that margin. Signs are counted likewise. A percentage is null where the mean size is within the margin. Agreement between methods doesn't show that they're right.", "quantities": [{"quantity": "the polar phase's mean static permittivity", "methods_and_checks": ["DFT, for one domain at 0 K, from structures that the learned potential PET-MAD proposed. Each functional has its own relaxations. Against measurements, the static permittivity of stress-free cells in r²SCAN+rVV10 had errors of −31 to +145% (8 values) in HfO2 and its alloys and −11 to +27% (6 values) in ZrO2 and its alloys."], "members": [{"member": "Sr", "r²SCAN+rVV10": 24.4, "r²SCAN": 25.4, "PBEsol": 25.7, "LDA": 24.1, "HSE06": 24.7}, {"member": "Mg", "r²SCAN+rVV10": 24.4, "r²SCAN": 24.8, "PBEsol": 25.6, "LDA": 24.7, "HSE06": 23.7}, {"member": "Ca", "r²SCAN+rVV10": 24.0, "r²SCAN": 24.7, "PBEsol": 25.3, "LDA": 24.0, "HSE06": 23.8}, {"member": "Ba", "r²SCAN+rVV10": 24.7, "r²SCAN": 25.8, "PBEsol": 26.2, "LDA": 24.4, "HSE06": 25.4}], "agreement": {"margin": 0.2, "all methods": {"on_each_member's_sign": {"agree": 4, "disagree": 0}, "on_each_pair's_order": {"agree": 2, "disagree": 2, "too_close_to_tell": 2}}, "r²SCAN against r²SCAN+rVV10": {"on_each_member's_sign": {"agree": 4, "disagree": 0}, "on_each_pair's_order": {"agree": 4, "disagree": 0, "too_close_to_tell": 2}, "mean_difference": 0.8, "mean_absolute_difference_as_percent_of_the_mean_size": 3.3, "mean_absolute_difference_in_changes_between_members_as_percent_of_their_mean_size": 114.3}, "PBEsol against r²SCAN+rVV10": {"on_each_member's_sign": {"agree": 4, "disagree": 0}, "on_each_pair's_order": {"agree": 5, "disagree": 0, "too_close_to_tell": 1}, "mean_difference": 1.33, "mean_absolute_difference_as_percent_of_the_mean_size": 5.4, "mean_absolute_difference_in_changes_between_members_as_percent_of_their_mean_size": 42.9}, "LDA against r²SCAN+rVV10": {"on_each_member's_sign": {"agree": 4, "disagree": 0}, "on_each_pair's_order": {"agree": 3, "disagree": 1, "too_close_to_tell": 2}, "mean_difference": -0.075, "mean_absolute_difference_as_percent_of_the_mean_size": 0.9, "mean_absolute_difference_in_changes_between_members_as_percent_of_their_mean_size": 100.0}, "HSE06 against r²SCAN+rVV10": {"on_each_member's_sign": {"agree": 4, "disagree": 0}, "on_each_pair's_order": {"agree": 4, "disagree": 0, "too_close_to_tell": 2}, "mean_difference": 0.025, "mean_absolute_difference_as_percent_of_the_mean_size": 1.9, "mean_absolute_difference_in_changes_between_members_as_percent_of_their_mean_size": 223.8}}}, {"quantity": "the polar phase's e33, in C/m²", "methods_and_checks": ["DFT, for one domain at 0 K, from structures that the learned potential PET-MAD proposed. Each functional has its own relaxations. Signs are for an axis along the polarisation, as counted from the fluorite structure. This quantity wasn't checked against measurements in HfO2 or ZrO2."], "members": [{"member": "Sr", "r²SCAN": -1.35, "PBEsol": -1.41, "LDA": -1.67, "HSE06": -1.25}, {"member": "Mg", "r²SCAN": -0.68, "PBEsol": -0.75, "LDA": -0.82, "HSE06": -0.66}, {"member": "Ca", "r²SCAN": -1.06, "PBEsol": -1.15, "LDA": -1.37, "HSE06": -0.96}, {"member": "Ba", "r²SCAN": -1.47, "PBEsol": -1.59, "LDA": -1.86, "HSE06": -1.46}]}, {"quantity": "the polar phase's d33 with its plane clamped, in pm/V", "methods_and_checks": ["DFT, for one domain at 0 K, from structures that the learned potential PET-MAD proposed. Each functional has its own relaxations. Signs are for an axis along the polarisation, as counted from the fluorite structure. This quantity wasn't checked against measurements in HfO2 or ZrO2."], "members": [{"member": "Sr", "r²SCAN": -3.98, "PBEsol": -4.28, "LDA": -4.88, "HSE06": -3.57}, {"member": "Mg", "r²SCAN": -1.74, "PBEsol": -2.01, "LDA": -2.07, "HSE06": -1.67}, {"member": "Ca", "r²SCAN": -2.87, "PBEsol": -3.24, "LDA": -3.69, "HSE06": -2.53}, {"member": "Ba", "r²SCAN": -4.67, "PBEsol": -5.21, "LDA": -5.85, "HSE06": -4.55}]}, {"quantity": "the tetragonal phase's mean static permittivity", "methods_and_checks": ["DFT, for one domain at 0 K, from structures that the learned potential PET-MAD proposed. Each functional has its own relaxations. Against measurements, the static permittivity of stress-free cells in r²SCAN+rVV10 had errors of −31 to +145% (8 values) in HfO2 and its alloys and −11 to +27% (6 values) in ZrO2 and its alloys."], "members": [{"member": "Sr", "note": "In r²SCAN+rVV10 it's nearer to the cubic phase than to the tetragonal one. In every method the tetragonal cell has distorted with the cell's own period, and only 44 to 53% of the Hf and Zr that could have eight bonds keep them. That can halve its permittivity.", "r²SCAN+rVV10": 32.2, "r²SCAN": 32.7, "PBEsol": 34.2, "LDA": 34.9, "HSE06": 30.7}, {"member": "Mg", "note": "In r²SCAN and HSE06 the tetragonal cell has distorted with the cell's own period, and only 53% of the Hf and Zr that could have eight bonds keep them. That can halve its permittivity. The other methods are in a less distorted form.", "r²SCAN+rVV10": 39.1, "r²SCAN": 31.9, "PBEsol": 43.6, "LDA": 37.9, "HSE06": 30.5}, {"member": "Ca", "note": "In every method the tetragonal cell has distorted with the cell's own period, and only 44 to 53% of the Hf and Zr that could have eight bonds keep them. That can halve its permittivity.", "r²SCAN+rVV10": 34.0, "r²SCAN": 34.0, "PBEsol": 35.7, "LDA": 34.8, "HSE06": 35.3}, {"member": "Ba", "note": "In every method the tetragonal cell has distorted with the cell's own period, and only 53 to 62% of the Hf and Zr that could have eight bonds keep them. That can halve its permittivity. The tetragonal phase's ions don't respond linearly to fields of ±1 MV/cm in r²SCAN+rVV10, so its linear values may hold only for much smaller ones.", "r²SCAN+rVV10": 35.8, "r²SCAN": 39.4, "PBEsol": 38.4, "LDA": 32.8, "HSE06": 37.9}], "agreement": {"margin": 0.3, "all methods": {"on_each_member's_sign": {"agree": 4, "disagree": 0}, "on_each_pair's_order": {"agree": 0, "disagree": 5, "too_close_to_tell": 1}}, "r²SCAN against r²SCAN+rVV10": {"on_each_member's_sign": {"agree": 4, "disagree": 0}, "on_each_pair's_order": {"agree": 3, "disagree": 3}, "mean_difference": -0.775, "mean_absolute_difference_as_percent_of_the_mean_size": 8.0, "mean_absolute_difference_in_changes_between_members_as_percent_of_their_mean_size": 146.2}, "PBEsol against r²SCAN+rVV10": {"on_each_member's_sign": {"agree": 4, "disagree": 0}, "on_each_pair's_order": {"agree": 6, "disagree": 0}, "mean_difference": 2.7, "mean_absolute_difference_as_percent_of_the_mean_size": 7.7, "mean_absolute_difference_in_changes_between_members_as_percent_of_their_mean_size": 40.0}, "LDA against r²SCAN+rVV10": {"on_each_member's_sign": {"agree": 4, "disagree": 0}, "on_each_pair's_order": {"agree": 3, "disagree": 2, "too_close_to_tell": 1}, "mean_difference": -0.175, "mean_absolute_difference_as_percent_of_the_mean_size": 5.5, "mean_absolute_difference_in_changes_between_members_as_percent_of_their_mean_size": 84.9}, "HSE06 against r²SCAN+rVV10": {"on_each_member's_sign": {"agree": 4, "disagree": 0}, "on_each_pair's_order": {"agree": 3, "disagree": 2, "too_close_to_tell": 1}, "mean_difference": -1.68, "mean_absolute_difference_as_percent_of_the_mean_size": 9.6, "mean_absolute_difference_in_changes_between_members_as_percent_of_their_mean_size": 155.1}}}, {"quantity": "the monoclinic phase's mean static permittivity", "methods_and_checks": ["DFT, for one domain at 0 K, from structures that the learned potential PET-MAD proposed. Each functional has its own relaxations. Against measurements, the static permittivity of stress-free cells in r²SCAN+rVV10 had errors of −31 to +145% (8 values) in HfO2 and its alloys and −11 to +27% (6 values) in ZrO2 and its alloys."], "members": [{"member": "Sr", "r²SCAN+rVV10": 19.2, "r²SCAN": 19.7, "PBEsol": 20.2, "LDA": 18.9, "HSE06": 19.1}, {"member": "Mg", "r²SCAN+rVV10": 18.2, "r²SCAN": 18.6, "PBEsol": 19.1, "LDA": 18.1, "HSE06": 18.0}, {"member": "Ca", "r²SCAN+rVV10": 18.7, "r²SCAN": 19.1, "PBEsol": 19.6, "LDA": 18.4, "HSE06": 18.5}, {"member": "Ba", "r²SCAN+rVV10": 19.7, "r²SCAN": 20.2, "PBEsol": 20.7, "LDA": 19.4, "HSE06": 19.6}], "agreement": {"margin": 0.2, "all methods": {"on_each_member's_sign": {"agree": 4, "disagree": 0}, "on_each_pair's_order": {"agree": 6, "disagree": 0}}, "r²SCAN against r²SCAN+rVV10": {"on_each_member's_sign": {"agree": 4, "disagree": 0}, "on_each_pair's_order": {"agree": 6, "disagree": 0}, "mean_difference": 0.45, "mean_absolute_difference_as_percent_of_the_mean_size": 2.4, "mean_absolute_difference_in_changes_between_members_as_percent_of_their_mean_size": 8.0}, "PBEsol against r²SCAN+rVV10": {"on_each_member's_sign": {"agree": 4, "disagree": 0}, "on_each_pair's_order": {"agree": 6, "disagree": 0}, "mean_difference": 0.95, "mean_absolute_difference_as_percent_of_the_mean_size": 5.0, "mean_absolute_difference_in_changes_between_members_as_percent_of_their_mean_size": 8.0}, "LDA against r²SCAN+rVV10": {"on_each_member's_sign": {"agree": 4, "disagree": 0}, "on_each_pair's_order": {"agree": 6, "disagree": 0}, "mean_difference": -0.25, "mean_absolute_difference_as_percent_of_the_mean_size": 1.3, "mean_absolute_difference_in_changes_between_members_as_percent_of_their_mean_size": 12.0}, "HSE06 against r²SCAN+rVV10": {"on_each_member's_sign": {"agree": 4, "disagree": 0}, "on_each_pair's_order": {"agree": 6, "disagree": 0}, "mean_difference": -0.15, "mean_absolute_difference_as_percent_of_the_mean_size": 0.8, "mean_absolute_difference_in_changes_between_members_as_percent_of_their_mean_size": 8.0}}}]}